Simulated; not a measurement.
{"property": "XPS core-level shifts at a defect", "host": "diamond", "formula": "C", "space_group": "Fd-3m", "defect": "Sc on a site of C", "symbol": "Sc_C(-1)", "charge": -1, "series": ["Core-level shifts of the host's atoms around a guest on a site of C in diamond"], "method": "Every value is calculated by DFT, and not measured, in the plane-wave PAW program VASP 6.6.1. The cell has 216 sites, on a lattice from r²SCAN in our DFT code, with one mean-value k-point, a cutoff of 410 eV and the PAW files C and Sc_sv. The start is the lowest state of this charge in an earlier search of many sites, shapes and spins, in r²SCAN and HSE06. Its relaxation is in the meta-GGA r²SCAN, as a closed shell. That state's bonds, charges and core levels are used to choose at most three atoms, within 5.5 Å of the defect. On that structure, r²SCAN, the screened hybrid HSE06 and the GGA PBEsol give each one's binding energy as the difference of two total energies (ΔSCF), without and with a whole core hole. Its electron leaves the cell, the valence electrons relax, and the atoms and the other core electrons are held. The hole has no spin, and there is no spin–orbit coupling. Such an energy holds a constant of the PAW file, so only its shift is given, from a reference in the same supercell. Our own code aligns each cell with the perfect one by its far atoms' core levels, and takes out the potential of a charged defect's images, as Kumagai and Oba's point charges (Phys. Rev. B 89, 195205) in the crystal's calculated static permittivity. The warm-ups start from neutral atoms' density, which in a charged cell draws a harmless warning from VASP's mixer (BRMIX).", "definitions": "A positive shift is to a higher binding energy. It's that between two peaks of one sample, with one Fermi level, in the limit of few defects. A defect that moves the Fermi level also moves all the peaks together, which isn't counted. A charged defect's own potential is counted, with no screening by free carriers or by a nearby defect of the other sign. The initial-state part is from the Kohn–Sham core level in the ground state, and the screening part is the rest, which is negative where the electrons screen the hole better than at the reference. The final state is the one that an SCF with a closed shell reached, and there are no satellites, widths or intensities. Few atoms lie beside a dilute defect, so a shift doesn't show that its peak could be seen. A small v is a vacancy.", "lab_check": "This method missed its lab check, whose mark was a mean miss of 25%. On 36 shifts of a host's atom with one or two known bonds changed, r²SCAN's mean miss was 0.63 eV, or 56% of the measured shifts' mean size (59% in HSE06 and 52% in PBEsol). Of the 34 that were measured at 0.3 eV or more, it gave 33 the right sign and 1 almost no shift, but it gave the smaller shift of Si–H in silicon the wrong sign. All are lines of O, C, Si, Ge or As, so no metal's line was checked, and none was measured at a lone defect in a bulk crystal. They are of the same bond at a surface, at an interface or in a film, where its strain, screening and charge differ. Our shift was too large in 13 of the 14 where our defect was charged (mostly O–H), and too small in 15 of the 22 where it was neutral. On 6 shifts between two forms of a guest, mostly in heavily doped or implanted samples, r²SCAN's mean miss was 2.55 eV (89%), with every sign right. Most of that miss is from two shifts in SiO₂ between forms of opposite charge, which it made about 2.5 times too large.", "known_error": "In our tests in r²SCAN, a cell about twice as large moved 35 shifts at 16 charged defects by a mean 0.02 eV (1.5% of their mean size) and at most 0.08, and 12 shifts at 6 neutral ones by a mean 0.04 eV (6%) and at most 0.15, at a deep defect in silicon. A cutoff of 600 eV with harder PAW files for the light elements moved 20 shifts by a mean 0.01 eV (0.7%). Like atoms' core levels in the perfect cells differ by up to 0.04 eV, and mostly by under 0.01, so a shift of under 0.1 eV means little. Searching 47 defects again, with three times the random moves, found a state that was over 0.1 eV lower at 5 of their 154 stable charges (3%), all in oxides.", "notes": ["A list of an atom's neighbours stops at twelve or fourteen, and may skip mere contacts, so more atoms can lie within its range of lengths.", "Sc's own line isn't given, as this defect is the reference for Sc's other forms in this crystal.", "With one k-point, atoms that should be alike beside a deep defect in silicon can differ in their places and shifts, and the most shifted of them is the one given. This host has shown the same error."], "lines": [{"line": "C 1s", "atom": "C5", "which": "the C whose bonds the defect changes most, or one of several such, which is on or near a site of its own, 1.9 Å from the nearest part of the defect", "neighbours_in_r²SCAN": "3 C at 1.48 Å and 1 Sc at 1.91 Å", "against": "the line of C in the perfect crystal", "shift_eV": {"r²SCAN": -3.59, "HSE06": -3.71, "PBEsol": -3.47}, "agreement_between_methods": "The three methods agree on the sign. They span 0.24 eV, or 7% of their mean size.", "parts_in_r²SCAN_eV": {"initial_state": -3.5, "screening": -0.09}, "alignment_and_images_included_in_r²SCAN_eV": -0.55, "reference_sites_in_r²SCAN": [{"neighbours": "4 C at 1.54 Å"}]}], "structure_in_r²SCAN": {"shape": "One Sc lies on a 4-fold site of C, with 12 C at 1.89 to 2.58 Å.", "largest_force_eV_per_Å": 0.01, "nearest_and_most_shifted_atoms": {"columns": "atom, x, y and z (Å from the defect's middle), and initial-state shift (eV; C 1s) from its own site in the perfect crystal, or for one of the defect's own atoms from its reference", "rows": ["Sc1 0.000 0.000 0.000 –", "C2 -1.081 1.080 -1.119 -3.47", "C3 1.119 1.079 1.082 -3.47", "C4 -1.080 -1.119 1.081 -3.47", "C5 1.100 -1.102 -1.100 -3.50", "C6 0.047 1.803 1.805 -0.72", "C7 -1.805 1.804 -0.047 -0.72", "C8 -1.805 -0.049 1.805 -0.72", "C9 1.838 1.804 0.013 -0.75", "C10 -0.013 1.804 -1.838 -0.75", "C11 -1.806 0.011 -1.838 -0.75", "C12 1.838 0.011 1.806 -0.75", "C13 -1.805 -1.839 0.013 -0.75", "C14 -0.013 -1.839 1.806 -0.75", "C15 1.834 -0.045 -1.833 -0.77", "C16 0.044 -1.835 -1.833 -0.77", "C17 1.834 -1.835 -0.044 -0.77"]}, "primitive_cell_Å": ["0.0000 1.7799 -1.7799", "-1.7799 -1.7799 0.0000", "0.0000 1.7799 1.7799"], "supercell_matrix": [[-3, 0, 3], [-3, 0, -3], [-3, -6, -3]], "nearest_image_Å": 10.7}, "run_times": ["r²SCAN relaxation in VASP, with core levels and a triplet's single point (216 atoms): 276 s on 16 vCPUs (AMD EPYC).", "r²SCAN relaxation of the perfect cell in VASP, with core levels and Bader charges (216 atoms): 156 s on 16 vCPUs (AMD EPYC).", "r²SCAN single point in VASP, and its Bader charges in critic2 (216 atoms): 141 s on 16 vCPUs (AMD EPYC).", "r²SCAN single points without a core hole and with each, in VASP, from a semilocal warm-up, 2 runs (216 atoms): 201 to 321 s each on 16 vCPUs (AMD EPYC, Intel Xeon).", "HSE06 single point without a core hole, in VASP, from a semilocal warm-up, 2 runs (216 atoms): 385 to 393 s each on 16 vCPUs (AMD EPYC, Intel Xeon).", "HSE06 single point with a core hole, in VASP, from a semilocal warm-up, 2 runs (216 atoms): 319 to 483 s each on 16 vCPUs (AMD EPYC).", "PBEsol single points without a core hole and with each, in VASP, from a semilocal warm-up, 2 runs (216 atoms): 151 to 156 s each on 16 vCPUs (AMD EPYC).", "PBEsol single point without a core hole, in VASP, from a semilocal warm-up (216 atoms): 80 s on 16 vCPUs (AMD EPYC)."]}